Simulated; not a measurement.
{"material": "Rh(001) on TiO₂(110) (brookite structure)", "family": "metal films on oxides and halides", "design": {"metal": "Rh(001)", "substrate": "brookite-TiO2(110)"}, "interface": "Rh(001) on TiO₂(110) (brookite structure)", "metal_structure": "fcc", "model": "A clean film on a clean face, at 0 K. It is strained to a common cell with at least six of its atoms to a layer, and never to a smaller one or a multiple of that, even where the two lattices match, so it usually meets the face at many different sites. The work of adhesion is the work to part them, or twice the metal's surface energy if that is less. The contact angle follows from it by the Young–Dupré equation.", "method": "r²SCAN+rVV10 with PAW at 450 eV, in the DFT code. The learned potential PET-MAD searched for the face's reconstruction and the film's placing, and DFT relaxed the lowest that it found, with the ceramic's lower half held and the film's outer layers rigid. There is no dipole correction. Each material's crystal and surface energy, and an insulator's band edges, were calculated once beforehand, and aren't among this design's timed runs.", "check_against_measurements": {"summary": "The work of adhesion was compared with published wetting, mostly read at second hand (Harding 1970, Ogino 1973, Li 1992, Gladkikh 2015, and others). Nearly all is of liquid drops, whose works were divided by 0.78, the median ratio of the liquids' measured tensions to the calculated surface energies. On 46 pairs, changes were 0.73 J/m² off, against 0.84 for predicting none, but changes of substrate alone were no better than predicting none, and Fe, Co and Ni on silica came out about 1 J/m² too low. So the least change is supported only for a change of metal. A single contact angle, fitted to all pairs, does better, at 0.60. Pairs that reacted in the laboratory were left out, though some are allowed here, such as Ti on MgO. The angle was not scored, and the height and the barrier are unchecked. Three pairs that were found later, on Y₂O₃ and BaTiO₃, were missed by 0.4 to 0.6 J/m², and leave those figures nearly as they are. Only 16 of the listed crystals were compared, so the rest are unchecked, as are films of Sb, Bi and compounds.", "properties": {"work of adhesion": {"bar": "missed, with an error in a change of 0.73 J/m² where at most 0.45 was allowed, and 73% of signs right where 80% were needed", "least_change_taken_as_resolved": "0.8 J/m²"}}, "failed": {"a work of adhesion's change between two substrates": "an error in a change of 0.68 J/m², against a bar of 0.45 and 0.60 for predicting no change"}}, "warnings": ["A barrier below about 1 eV may be no barrier at all, since r²SCAN's Fermi level stops near its own conduction edge, which lies up to 0.8 eV below HSE06's.", "There is no Hubbard U, and no spin unless the metal is a magnet, so electrons that pass to the oxide's cations are poorly described."], "work_of_adhesion_J_per_m2": 1.65, "work_to_part_J_per_m2": 1.65, "work_to_part_before_sides_relax_J_per_m2": 2.25, "work_to_part_by_PET_MAD_J_per_m2": 1.03, "given_back_as_sides_relax_J_per_m2": {"film": 0.07, "ceramic": 0.53}, "contact_angle_degrees": 118, "metal_surface_energy_J_per_m2": 3.08, "ceramic_surface_energy_mean_of_both_faces_J_per_m2": 1.28, "first_layer_above_highest_ceramic_atom_angstrom": 1.7, "first_layer_to_nearest_ceramic_atom": {"Rh–Ti": {"least_angstrom": 2.69, "mean_angstrom": 2.87, "film_atoms": 8, "film_atoms_near_the_least": 7, "near_means_within_angstrom": 0.35}, "Rh–O": {"least_angstrom": 2.01, "mean_angstrom": 2.15, "film_atoms": 8, "film_atoms_near_the_least": 7, "near_means_within_angstrom": 0.35}}, "in_the_top_angstrom_of_a_cell_of_the_bare_face": "7 O and 2 Ti", "area_angstrom2": 57.2, "film_principal_strains": [0.0161, -0.0198], "angle_as_laid_between_film_shortest_in_plane_bond_and_face_shortest_repeat_degrees": 0.0, "k_mesh": [5, 3, 1], "electron_barrier_with_HSE06_edges_eV": 0.53, "ceramic_HSE06_gap_on_its_mesh_eV": 3.87, "barrier_range_over_the_middle_atoms_eV": 1.43, "barrier_definition": "The bulk's HSE06 conduction edge, lined up on the electrostatic potential at the slab's middle atoms, less the slab's r²SCAN+rVV10 Fermi level. The range is the span of those atoms' line-ups. That span is between single sites of a thin, relaxed slab, and isn't the mean's error. In 173 test designs the innermost atoms alone moved the mean by at most about 0.25 eV.", "bulk_HSE06_and_r2SCAN_edges_seconds_on_16_CPUs": 169, "crystals": ["TiO₂ is indexed in Pbca, with a = 5.121 Å, b = 9.170 Å, c = 5.443 Å, as DFT relaxed it. It started from the Crystallography Open Database's entry 9009087, which PET-MAD relaxed first."], "structure_relaxed_by_PET_MAD": {"cell_angstrom": [[0.0, 5.443, 0.0], [-10.503, 0.0, 0.0], [0.0, 0.0, 26.216]], "elements": ["Ti", "O", "O", "O", "Ti", "O", "O", "Ti", "O", "O", "O", "Ti", "Ti", "O", "O", "O", "Ti", "O", "O", "Ti", "O", "O", "O", "Ti", "Ti", "O", "O", "O", "Ti", "O", "O", "Ti", "O", "O", "O", "Ti", "Ti", "O", "O", "O", "Ti", "O", "O", "Ti", "O", "O", "O", "Ti", "Rh", "Rh", "Rh", "Rh", "Rh", "Rh", "Rh", "Rh", "Rh", "Rh", "Rh", "Rh", "Rh", "Rh", "Rh", "Rh", "Rh", "Rh", "Rh", "Rh", "Rh", "Rh", "Rh", "Rh", "Rh", "Rh", "Rh", "Rh", "Rh", "Rh", "Rh", "Rh"], "positions_angstrom": [[-10.172, 2.935, 6.616], [-6.05, 1.974, 5.5], [-0.985, 3.722, 5.784], [-8.752, 4.314, 5.97], [-4.798, 0.796, 6.253], [-8.629, 1.864, 6.11], [-3.241, 5.202, 6.058], [-7.122, 3.183, 6.277], [-3.63, 2.246, 6.528], [-0.433, 0.994, 6.458], [-6.075, 4.71, 6.454], [-1.69, 5.083, 6.922], [-9.16, 0.308, 7.065], [-5.045, 0.899, 8.089], [-10.273, 4.433, 7.96], [-7.306, 3.223, 8.161], [-3.476, 2.324, 8.275], [-7.833, 0.509, 8.415], [-1.94, 3.429, 8.383], [-6.151, 4.905, 8.569], [-2.271, 0.665, 8.569], [-9.879, 2.006, 8.496], [-4.76, 3.627, 8.73], [-0.387, 3.238, 9.452], [-8.133, 2.206, 9.537], [-3.723, 1.913, 10.339], [-9.122, 3.479, 10.515], [-6.22, 4.811, 10.434], [-2.381, 0.563, 10.414], [-6.56, 2.111, 10.674], [-0.706, 4.903, 10.586], [-4.944, 3.231, 10.817], [-1.086, 2.128, 10.839], [-8.655, 1.006, 11.016], [-3.558, 4.678, 10.953], [-9.793, 5.114, 11.754], [-6.794, 0.416, 11.915], [-2.406, 0.772, 12.62], [-7.969, 4.453, 12.52], [-5.023, 3.416, 12.65], [-1.253, 2.19, 12.801], [-5.274, 0.613, 12.878], [-10.287, 3.618, 12.923], [-3.758, 4.862, 12.955], [-10.106, 1.064, 12.99], [-7.499, 1.699, 13.287], [-2.382, 3.564, 13.051], [-8.748, 2.598, 12.386], [-7.655, 6.304, 15.143], [-5.034, 6.164, 14.958], [-2.423, 6.318, 15.017], [-10.301, 6.301, 15.054], [-7.652, 9.053, 15.092], [-5.087, 8.839, 14.872], [-2.437, 9.037, 15.054], [-10.276, 9.028, 15.028], [-9.001, 7.689, 16.954], [-6.361, 7.695, 16.95], [-3.757, 7.619, 16.89], [-1.112, 7.664, 16.947], [-8.975, 4.96, 16.932], [-6.346, 4.953, 16.932], [-3.758, 4.902, 16.91], [-1.113, 4.953, 16.924], [-7.681, 6.3, 18.822], [-5.055, 6.3, 18.822], [-2.429, 6.3, 18.822], [-10.306, 6.3, 18.822], [-7.681, 9.022, 18.822], [-5.055, 9.022, 18.822], [-2.429, 9.022, 18.822], [-10.306, 9.022, 18.822], [-8.994, 7.661, 20.716], [-6.368, 7.661, 20.716], [-3.742, 7.661, 20.716], [-1.116, 7.661, 20.716], [-8.994, 4.939, 20.716], [-6.368, 4.939, 20.716], [-3.742, 4.939, 20.716], [-1.116, 4.939, 20.716]]}, "structure_relaxed_by_DFT": {"cell_angstrom": [[0.0, 5.443, 0.0], [-10.503, 0.0, 0.0], [0.0, 0.0, 26.216]], "elements": ["Ti", "O", "O", "O", "Ti", "O", "O", "Ti", "O", "O", "O", "Ti", "Ti", "O", "O", "O", "Ti", "O", "O", "Ti", "O", "O", "O", "Ti", "Ti", "O", "O", "O", "Ti", "O", "O", "Ti", "O", "O", "O", "Ti", "Ti", "O", "O", "O", "Ti", "O", "O", "Ti", "O", "O", "O", "Ti", "Rh", "Rh", "Rh", "Rh", "Rh", "Rh", "Rh", "Rh", "Rh", "Rh", "Rh", "Rh", "Rh", "Rh", "Rh", "Rh", "Rh", "Rh", "Rh", "Rh", "Rh", "Rh", "Rh", "Rh", "Rh", "Rh", "Rh", "Rh", "Rh", "Rh", "Rh", "Rh"], "positions_angstrom": [[-10.172, 2.935, 6.616], [-6.05, 1.974, 5.5], [-0.985, 3.722, 5.784], [-8.752, 4.314, 5.97], [-4.798, 0.796, 6.253], [-8.629, 1.864, 6.11], [-3.241, 5.202, 6.058], [-7.122, 3.183, 6.277], [-3.63, 2.246, 6.528], [-0.433, 0.994, 6.458], [-6.075, 4.71, 6.454], [-1.69, 5.083, 6.922], [-9.16, 0.308, 7.065], [-5.045, 0.899, 8.089], [-10.273, 4.433, 7.96], [-7.306, 3.223, 8.161], [-3.476, 2.324, 8.275], [-7.833, 0.509, 8.415], [-1.94, 3.429, 8.383], [-6.151, 4.905, 8.569], [-2.271, 0.665, 8.569], [-9.879, 2.006, 8.496], [-4.76, 3.627, 8.73], [-0.387, 3.238, 9.452], [-8.133, 2.206, 9.537], [-3.698, 1.943, 10.346], [-9.118, 3.506, 10.484], [-6.218, 4.852, 10.416], [-2.369, 0.582, 10.424], [-6.552, 2.158, 10.643], [-0.704, 4.923, 10.552], [-4.94, 3.256, 10.824], [-1.077, 2.146, 10.821], [-8.628, 1.024, 10.989], [-3.578, 4.714, 10.927], [-9.785, 5.136, 11.723], [-6.778, 0.445, 11.918], [-2.345, 0.734, 12.657], [-7.975, 4.479, 12.503], [-5.08, 3.459, 12.646], [-1.234, 2.211, 12.851], [-5.214, 0.7, 12.794], [-10.313, 3.648, 12.864], [-3.762, 4.882, 12.928], [-10.058, 1.104, 12.932], [-7.46, 1.764, 13.231], [-2.443, 3.53, 12.96], [-8.746, 2.638, 12.346], [-7.654, 6.244, 15.032], [-5.05, 6.267, 14.899], [-2.414, 6.246, 14.867], [-10.284, 6.295, 14.976], [-7.66, 9.006, 14.98], [-5.075, 8.946, 14.821], [-2.432, 8.976, 14.974], [-10.289, 9.035, 14.936], [-8.989, 7.656, 16.854], [-6.352, 7.651, 16.85], [-3.741, 7.61, 16.796], [-1.107, 7.634, 16.84], [-8.968, 4.919, 16.835], [-6.334, 4.911, 16.829], [-3.744, 4.899, 16.818], [-1.109, 4.922, 16.822], [-7.669, 6.275, 18.719], [-5.043, 6.275, 18.719], [-2.418, 6.275, 18.719], [-10.295, 6.275, 18.719], [-7.669, 8.997, 18.719], [-5.043, 8.997, 18.719], [-2.418, 8.997, 18.719], [-10.295, 8.997, 18.719], [-8.982, 7.636, 20.613], [-6.356, 7.636, 20.613], [-3.73, 7.636, 20.613], [-1.105, 7.636, 20.613], [-8.982, 4.914, 20.613], [-6.356, 4.914, 20.613], [-3.73, 4.914, 20.613], [-1.105, 4.914, 20.613]]}, "run_times": ["search of a film's placings with PET-MAD (80 atoms): 91 s on 16 vCPUs (Intel Xeon).", "r²SCAN+rVV10 relaxation of a slab, 5 runs (32 to 80 atoms): 27 to 312 s each on 16 vCPUs (AMD EPYC).", "r²SCAN+rVV10 levels of a slab (80 atoms): 61 s on 16 vCPUs (Intel Xeon)."]}